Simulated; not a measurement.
{"formula": "Sr2PtBr8", "space_group": "C2/m", "property": "orbital make-up of the electronic states", "method": {"name": "r²SCAN+rVV10, with Löwdin's projections of the states", "program": "our DFT code", "known_error": "In our tests on 61 crystals, our DFT code and VASP agreed within 0.05 eV on a centre and 1 point on a share nine times in ten, but another choice of orbitals often changes a share by 10 to 60% of itself, and typically moves a centre by 0.1 eV, or by 0.3 for an early metal's d and 0.7 for a metal's p."}, "notes": ["Our DFT code projects the states on free atoms' orbitals, made orthogonal by Löwdin's method, and our own script averages over energy, so counts and shares are approximate.", "A shell's centre is the mean energy of the middle 80% of its filled states, over all its element's atoms, and its marks are the means around their 10% and 90% points. Its count includes its share of the bonds, so a formally empty shell has one too.", "Energies are from the valence-band top, and states are counted down to −12 eV, or −17 for Br 4p. A shell may have gaps between its marks, so its centre is a mean and needn't be a level. Weight in a distant band can pull a mark far out, and the centre too.", "The shares of the highest filled and the lowest empty state are means over any states that are degenerate with them. Those within 0.3 eV can differ, since a flatter band nearby can outweigh that state.", "The rest of the states lies in shells that aren't named, such as most elements' outer s, or in no orbital, as between the atoms. Most metals' empty p shells aren't projected on, so their neighbours' counts and shares take in part of that weight.", "The empty d shell of Sr is projected on for the shares, and not for the counts.", "The d shell of Sr is wide enough to take in part of the neighbours' states, so its weight in the filled states can be too high.", "These states are calculated without spin–orbit coupling, which would split Br 4p and Pt 5d.", "The remaining notes are on the crystal's structure and ground state.", "In our tests on compounds of Rh, Ir, Pd, Pt or Au with oxygen or a halogen, the gap in r²SCAN+rVV10 was typically 30 to 50% narrower than HSE06's, which may itself be too wide."], "values": {"filled_shells": {"Pt 5d": {"electrons_per_atom": 8.3, "centre_eV": -3.47, "lower_mark_eV": -4.8, "upper_mark_eV": -0.7}, "Br 4p": {"electrons_per_atom": 5.5, "centre_eV": -1.52, "lower_mark_eV": -4.1, "upper_mark_eV": -0.3}}, "shares_within_0.3_eV_of_the_valence_band_top_percent": {"Br 4p": 93, "Pt 5d": 4, "Sr 4d": 2, "the rest": 1}, "shares_within_0.3_eV_of_the_conduction_band_bottom_percent": {"Br 4p": 57, "Pt 5d": 36, "Sr 4d": 1, "the rest": 6}, "shares_of_the_highest_filled_state_percent": {"Br 4p": 98, "Sr 4d": 1, "Pt 5d": 1, "the rest": 1}, "shares_of_the_lowest_empty_state_percent": {"Br 4p": 56, "Pt 5d": 36, "Sr 4d": 1, "the rest": 6}}, "structure": {"cell": {"a": 15.49, "b": 6.666, "c": 7.166, "beta": 92.35}, "sites": [["Sr", "4i", 0.1373, 0, 0.543], ["Pt", "2a", 0, 0, 0], ["Br", "4i", 0.1605, 0, 0.9757], ["Br", "4i", 0.3189, 0, 0.4405], ["Br", "8j", 0.0159, 0.2505, 0.2523]], "relaxed_in": "r²SCAN+rVV10", "starting_structure": "a calculated one from the Alexandria database"}, "ground_state": {"method": "r²SCAN+rVV10", "program": "our DFT code", "energy_above_hull_meV_per_atom": 71, "magnetic_order": "none"}, "run_times": {"this_property": ["Our DFT code, r²SCAN+rVV10 single point with density of states, 2 runs (11 atoms, 4×4×4 k-mesh, 648-point k-mesh for the density of states): 52 to 53 s each on 16 vCPUs (Intel Xeon).", "Of these, the runs added for the analysis of the shells (methods run: r²SCAN+rVV10) used 14 vCPU-minutes.", "Of these, the runs added for the analysis of the band edges (methods run: r²SCAN+rVV10) used 14 vCPU-minutes.", "A calculation may also rest on runs that weren't added for it."]}}